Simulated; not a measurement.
{"property": "binding of a point defect to a dislocation", "host": "CdTe", "host_structure": "zinc-blende", "dislocation": "Frank partial of interstitial type", "burgers_vector": "1/3⟨111⟩, 3.79 Å long", "line": "⟨110⟩", "fault_plane": "{111}", "core": "Te core", "form": "a bonding that the learned potential proposed", "defect": "S in place of Te", "series": ["Substitutes for Te, and its vacancy, at the Frank partial of interstitial type (Te core) in CdTe, by defect", "S in place of Te at the dislocations of CdTe, by dislocation"], "definition": "The defect's energy in the perfect crystal less that at its best place found at the core, each over the same cell without it, so that a positive value means attraction. The defect is defined by the atoms added and removed, and may take any shape. The main value has the Fermi level at the middle of each method's own gap, and on each side the charge that HSE06 makes stable there, among those found. The cores' own bands keep their filling.", "cell": "A periodic cell of 624 atoms, 18.5 Å long along the line, has two straight dislocations of opposite sign, joined by a ribbon of extrinsic stacking fault. Each lies 24 Å from the nearest other, and the cell was strained to cancel its mean stress, except along the line. The two cores are chemically unlike, and can carry opposite charges, which shifts each one's electrostatic potential. One dislocation takes the defect.", "method": "Plane-wave PAW DFT in our DFT code, at 0 K, with no vibrations or spin–orbit coupling. Every run has a cutoff of 330 eV (the middle of its fade, and below the program's default for many elements), with our DFT code's larger frozen core for Cd and Te, and Gaussian smearing of 0.01 eV. r²SCAN relaxed the structures, at its own lattice. The values in HSE06 and a dielectric-dependent r²SCAN hybrid (13.3% exact exchange, which is 1/ε∞ in r²SCAN) are single points on those. Each supercell's energy follows our DFT code's search for lower electronic states, magnetic ones included. The reference is a perfect supercell of 576 atoms with the same length along the line. Forces are under 0.02 eV/Å, at the k-point (¼, ¼, ¼). Charged cells have Kumagai and Oba's correction, with r²SCAN's static permittivity (a mean of 10.7), and the two cells are aligned by the potential at the atoms farthest from the cores. A charge counts only where our own test finds its carriers bound to the defect, and not spread through the cell or along a core. A carrier that only a hybrid's own relaxation would trap is missed.", "search": "At the core the learned potential PET-MAD made 68 relaxations, from unlike sites and from random leaps. At each charge of the main search another learned potential relaxed 48 starts. DFT relaxed 25 structures: the lowest of those and some sites picked for their strain or bonding, and at other charges its own lowest and some with a bond opened. The perfect crystal was searched likewise, with 3 in DFT.", "known_errors": "This kind of calculation missed its small check against measurements. In Si, r²SCAN binds neutral O 44% and neutral B 90% more strongly than measured, and neutral Au 53% more weakly, though measurements average over sites. A weaker check of sites, mostly against images of nitride alloys, passed with 9 of 10: in eight cases in GaN, AlN and diamond (four from one experiment) r²SCAN puts the solute on the observed side of the core, as its size alone would, and in GaN it picks the dislocation that gathers more Al, but not the one that gathers more Mg. Binding energies in other hosts, and the charge levels, are unchecked. In 15 repeats, a cell with 1.8 times the atoms changed r²SCAN's binding by 0.025 eV (3%) on average, and by up to 0.08 eV (20%) for a charged dopant in GaAs. In 5, a longer line changed it by 0.016 eV (1%) on average. In 29 random cases, two searches from different seeds, one twice as wide and neither with exchanges of atoms, gave main values within 0.05 eV in 25. For a vacancy and an interstitial in SiC they differed by 0.6 and 0.7 eV (19 and 66%). In 6 cases the energy at some charge differed by over 0.1 eV, so the other charges and the levels are less sure. On 67 bindings in 14 semiconductors, r²SCAN in VASP differed by 0.024 eV (2%) on average, and at most by 0.18 eV (43%), for Cu in InP. That leaves out five in which VASP ended in another spin state, and those in which it gave no value. In 58 tests of r²SCAN, PBEsol and RPBE on small cells, these settings gave forces within 0.5% of those at 600 eV with the default cores.", "charge": {"at_the_core": 0, "in_the_perfect_crystal": 0}, "binding_energy_eV": {"r²SCAN": 0.33, "HSE06": 0.33, "dielectric-dependent r²SCAN hybrid": 0.34}, "agreement": "All find attraction. They span 0.01 eV, or 3% of their mean size.", "by_charge": {"+2": {"r²SCAN at the core": "leaves holes in a band", "r²SCAN in the perfect crystal": "leaves holes in a band"}, "0": {"r²SCAN at the core": "4 Cd at 2.53–2.60 Å, 0.0 μB", "r²SCAN in the perfect crystal": "4 Cd at 2.60 Å, 0.0 μB", "binding_eV": {"r²SCAN": 0.33, "HSE06": 0.33}}, "−1": {"r²SCAN at the core": "4 Cd at 2.54–2.58 Å, 1.0 μB, but not stable while the clean core is neutral, so the core itself may hold these carriers", "r²SCAN in the perfect crystal": "not calculated"}, "−2": {"r²SCAN at the core": "4 Cd at 2.54–2.58 Å, 0.0 μB, but not stable while the clean core is neutral, so the core itself may hold these carriers", "r²SCAN in the perfect crystal": "leaves electrons in a band"}}, "charge_levels": {"about": "Transitions between the charges that count, in eV above the perfect crystal's valence edge, so with no shallow, hydrogen-like ones. HSE06 has only the charges that r²SCAN makes stable, or nearly so, in or near its gap, at the core or in the crystal. The core's are given only within the window in which the clean core stays neutral, as judged by the clean array's bands and by opening or forming a bond to trap two carriers, with like trials of one.", "r²SCAN": {"crystal's_gap": 1.17, "in_the_perfect_crystal": "none found", "window": [0.27, 1.13], "at_the_core": "none found", "binding_eV_with_the_Fermi_level_at_the_window's_ends": [0.33, 0.36]}, "HSE06": {"crystal's_gap": 1.52, "in_the_perfect_crystal": "none found", "window": [0.33, 1.44], "at_the_core": "none found", "binding_eV_with_the_Fermi_level_at_the_window's_ends": [0.33, 0.36]}}, "by_place": {"about": "r²SCAN's binding at each unlike place that it relaxed, with the charge 0 there and in the perfect crystal.", "columns": ["x from the core's middle (Å)", "y", "the clean site's volume (% over the crystal's)", "nearest atoms", "binding (eV)"], "rows": [[-4.9, 0.7, -6.2, "4 Cd at 2.53–2.60 Å", 0.33], [-3.6, 4.4, -2.7, "4 Cd at 2.56–2.59 Å", 0.26], [-3.5, 4.5, -2.7, "4 Cd at 2.54–2.60 Å", 0.25], [-1.1, 0.9, 7.3, "1 Te + 2 Cd at 2.39–2.63 Å", 0.17], [-11.1, -10.8, 0.1, "4 Cd at 2.60 Å", 0.0, "between the dislocations"], [0.4, 3.6, 20.8, "3 Cd at 2.49–2.55 Å", -0.08], [2.1, -1.8, 11.9, "3 Cd at 2.42–2.58 Å", -0.09], [0.4, 3.9, 1.7, "1 Te + 3 Cd at 2.48–2.83 Å", -0.21], [-0.8, 1.7, 20.7, "2 Te at 2.44–2.47 Å", -0.55]]}, "structures_in_r²SCAN": {"about": "Of the main states. Atoms are given in Å from the guest, with z along the line, and at the core y normal to {111}. The crystal's nearest neighbours are 2.84 Å apart. A Löwdin charge depends on its basis, and suits only a comparison of the two places.", "clean_core": {"period_ang": 9.27, "in_9.27_ang_of_line": {"rings_of_3_4_5_or_7_atoms": {"4": 1, "5": 2, "7": 1}, "atoms_without_their_four_usual_neighbours": {"Cd bonded to 3 Te": 1, "Te bonded to 1 Cd and 2 Te": 1, "Te bonded to 2 Cd and 1 Te": 1, "Te bonded to 3 Cd": 3, "Te bonded to 3 Cd and 1 Te": 1}}, "shortest_and_longest_bonds_ang": {"Cd–Te": [2.69, 3.06], "Te–Te": [2.75, 2.81]}, "least_and_greatest_bond_angle_deg": [78, 152]}, "at_the_core": {"ang_from_the_core's_middle": 4.9, "side": "the extra half-plane's (compressed)", "clean_site's_Voronoi_volume_percent_over_the_crystal's": -6.2, "clean_site's_neighbours": {"Cd": 4}, "electron's_potential_energy_at_the_clean_site_over_the_far_atoms'_eV": 0.12, "nearest_atoms": "4 Cd at 2.53–2.60 Å", "ang_off_its_site": 0.07, "host_atoms_that_moved_over_0.3_bonds": 0, "Lowdin_charge_e": -1.11, "moment_added_to_the_cell_muB": 0.0, "atoms": ["S 0.00 0.00 0.00", "Cd 1.39 1.01 1.86", "Cd 1.09 0.84 -2.13", "Cd -2.40 0.90 0.06", "Cd 0.34 -2.57 0.13", "Te -3.62 -0.01 -2.30", "Te 3.86 0.28 -1.90", "Te -0.84 -3.62 -2.21", "Te 4.21 0.60 0.80", "Te 3.00 -3.11 0.78", "Te -3.70 -0.03 2.37", "Te 1.22 3.66 -2.19", "Te 0.38 0.10 4.43", "Te -0.97 -3.67 2.41", "Te -2.62 3.73 0.10", "Te 1.32 3.74 2.37", "Cd -0.01 4.75 0.09", "Te 0.37 0.12 -4.76", "Cd 3.81 -2.58 -1.77", "Cd -3.55 -2.83 -2.22"]}, "in_the_perfect_crystal": {"nearest_atoms": "4 Cd at 2.60 Å", "ang_off_its_site": 0.0, "host_atoms_that_moved_over_0.3_bonds": 0, "Lowdin_charge_e": -1.1, "moment_added_to_the_cell_muB": 0.0, "relaxation_volume_from_the_cell's_pressure_ang3": -22.9, "atoms": ["S 0.00 0.00 0.00", "Cd 0.00 -2.60 0.00", "Cd 2.45 0.87 0.00", "Cd -1.22 0.86 2.13", "Cd -1.22 0.86 -2.13", "Te -1.31 3.71 2.29", "Te -1.31 3.72 -2.29", "Te -3.94 0.00 2.29", "Te -3.94 0.00 -2.29", "Te 3.95 0.00 -2.28", "Te 3.95 0.00 2.28", "Te 1.31 -3.72 2.28", "Te 2.64 3.72 0.00", "Te 1.31 -3.73 -2.28", "Te -2.63 -3.73 0.00", "Te -0.01 0.00 4.57", "Te -0.01 0.00 -4.57"]}}, "run_times": ["r²SCAN relaxation of the host alone in the dipole's cell, with a search for lower electronic states, in our DFT code (624 atoms): 90 s on one H100.", "a search of a defect's sites and shapes, with the learned potential PET-MAD, 2 runs (576 to 624 atoms): 110 to 363 s each on 16 vCPUs (AMD EPYC, Intel Xeon).", "r²SCAN relaxation of the defect in the dipole's cell, with a search for lower electronic states, in our DFT code, 25 runs (624 atoms): 83 to 456 s each on one H100.", "relaxations with a learned potential, and not DFT, 7 runs (576 to 624 atoms): 4 to 11 s each on one shared H100.", "r²SCAN relaxation of the host after the guest has left, in the dipole's cell, with a search for lower electronic states, in our DFT code, 3 runs (624 atoms): 87 to 127 s each on one H100.", "HSE06 single point of the defect in the dipole's cell, with a search for lower electronic states, in our DFT code, 4 runs (624 atoms): 200 to 228 s each on one H100.", "HSE06 single point of the host alone in the dipole's cell, with a search for lower electronic states, in our DFT code (624 atoms): 216 s on one H100.", "r²SCAN relaxation of carriers that the clean core traps, in the dipole's cell, with a search for lower electronic states, in our DFT code, 10 runs (624 atoms): 137 to 560 s each on one H100.", "HSE06 single point of carriers that the clean core traps, in the dipole's cell, with a search for lower electronic states, in our DFT code, 3 runs (624 atoms): 194 to 217 s each on one H100.", "dielectric-dependent r²SCAN hybrid single point of the defect in the dipole's cell, with a search for lower electronic states, in our DFT code (624 atoms): 329 s on one H100.", "dielectric-dependent r²SCAN hybrid single point of the host alone in the dipole's cell, with a search for lower electronic states, in our DFT code (624 atoms): 301 s on one H100.", "r²SCAN relaxation of the host alone in the perfect supercell, with a search for lower electronic states, in our DFT code (576 atoms): 61 s on one H100.", "r²SCAN relaxation of the defect in the perfect supercell, with a search for lower electronic states, in our DFT code, 3 runs (576 atoms): 70 to 84 s each on one H100.", "HSE06 single point of the defect in the perfect supercell, with a search for lower electronic states, in our DFT code (576 atoms): 183 s on one H100.", "HSE06 single point of the host alone in the perfect supercell, with a search for lower electronic states, in our DFT code (576 atoms): 135 s on one H200.", "dielectric-dependent r²SCAN hybrid single point of the defect in the perfect supercell, with a search for lower electronic states, in our DFT code (576 atoms): 246 s on one H100.", "dielectric-dependent r²SCAN hybrid single point of the host alone in the perfect supercell, with a search for lower electronic states, in our DFT code (576 atoms): 201 s on one H200."]}